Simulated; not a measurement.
{"formula": "GdGeSbO6", "space_group": "P312", "property": "magnetic ground state among collinear orders", "method": {"name": "r²SCAN", "program": "dft", "known_error": "On compounds whose moments are Gd's in our tests, it told rightly whether a magnet has a net moment or is an antiferromagnet in 74 of 88, and gave a net moment to 14 of the 68 antiferromagnets. Its competing phases and elements may have used any of our builds. Put on one zero, their energies agreed within 0.13 meV per atom in nine of ten, but about one magnetic run in fifty ended in another state."}, "notes": ["The moments are spins alone, and a site's is that within a sphere whose radius is about 0.4 of its atom's shortest bond.", "The values with spin–orbit coupling rest on a further run, with no atom moved and the spins started along c. All the others leave it out.", "The gap in r²SCAN is typically 20 to 30% too narrow, by our tests."], "caution": "Some of these results are doubtful; see the notes after them.", "structure": {"cell": {"a": 5.091, "c": 4.984}, "sites": [["Gd", "1a", 0, 0, 0], ["Ge", "1d", "1/3", "2/3", 0.5], ["Sb", "1f", "2/3", "1/3", 0.5], ["O", "6l", 0.0118, 0.3726, 0.2848]], "relaxed_in": "r²SCAN", "starting_structure": "a calculated one, made by putting other elements into a structure from the Materials Project or the Crystallography Open Database and relaxing it with the learned potential PET-OMat"}, "values": {"magnetic_order": "ferromagnetic", "kind_of_order_is_decided_in_this_method": false, "net_moment_μB_per_formula_unit": 7.0, "magnetisation_T": 0.73, "site_moments_μB": {"Gd": 6.88}, "with_spin_orbit": {"sizes_of_spin_moments_μB": {"Gd": 6.85}, "net_spin_moment_μB_per_formula_unit": 6.97}, "without_it_on_the_same_k_points": {"sizes_of_spin_moments_μB": {"Gd": 6.88}, "net_spin_moment_μB_per_formula_unit": 7.0}}, "ground_state": {"method": "r²SCAN", "program": "dft", "energy_above_hull_meV_per_atom": 0}, "notes_on_the_results": {"notes": ["The lowest orders that were compared lie within 1 meV per magnetic atom of each other, so in this method the crystal would order only below about 10 K, if at all, unless other pairs of spins couple more strongly.", "The magnetic order is undecided, since the lowest states are too close to rank with confidence. One of them has opposed spins and no net moment, and the values are for another.", "This is the lowest state found from five collinear starts. With the full k-points, and relaxed only where that promised a gain, the best other state, in which the share of Gd–Gd pairs that are opposed is all at 4.98 Å and none at 5.09 Å, lies within 0.1 meV per Gd of it. The gap depends on the order: in r²SCAN and on the same k-points, another state, with opposed spins and no net moment, has a gap that is 0.07 eV wider."]}}